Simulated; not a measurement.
{"series": "dissociative adsorption, as the reaction changes (crystal: GaSb; face: (110); cover of the other sites: none; at two bonded surface atoms (bare Ga and bare Sb))", "what_changes": "the reaction", "about": "These values are gathered from the members' own records, and the series may have further members that aren't given here. A pair of members is compared in the methods that have both. The methods disagree on it if two put it in opposite orders, each by more than any stated margin, and it's otherwise too close to tell if one is within that margin. Signs are counted likewise. A percentage is null where the mean size is within the margin. Agreement between methods doesn't show that they're right.", "quantities": [{"quantity": "the barrier from the lowest earlier minimum on the surface to the saddle, in eV", "methods_and_checks": ["Plane-wave PAW DFT on slabs in the DFT code, with no zero-point terms. A learned potential proposed the structures, r²SCAN+rVV10 converged them, and any other method is a single point on those. This sort of step missed our check against measurements. Against 3 measured activation energies of hydrides' and HCl's sticking on Si(001) and Ge(001), with zero-point terms added and the lowest of our mechanisms for each, r²SCAN+rVV10 was off by 0.33 eV on average (98% of their mean size), and too low in each. On the same structures the error was 0.26 eV (77%) in HSE06-D3(BJ), 0.21 eV (62%) in rev-vdW-DF2, 0.19 eV (57%) in RPBE. An apparent activation energy of sticking is only a rough measure of the saddle's energy from the gas. RPBE has no dispersion term, so can put a state that dispersion binds, as it does a large adsorbed molecule, far too high. The methods' agreement is therefore also counted without it."], "members": [{"member": "Al(CH₃)₃(g) → Al(CH₃)₂* + CH₃*", "note": "In its lowest product a fragment is also bonded to a further atom of the surface, and other members may have missed such a form.", "r²SCAN+rVV10": 0.33, "HSE06-D3(BJ)": 0.33, "rev-vdW-DF2": 0.38, "RPBE": 0.27, "ωB97M-V": 0.25}, {"member": "As(CH₃)₃(g) → As(CH₃)₂* + CH₃*", "note": "Its own record lists a doubt.", "r²SCAN+rVV10": 2.34, "HSE06-D3(BJ)": 2.56, "rev-vdW-DF2": 2.06, "RPBE": 2.17}, {"member": "AsH₂C(CH₃)₃(g) → AsHC(CH₃)₃* + H*", "note": "Its reaction energy is for the product in which AsHC(CH₃)₃ goes to the Sb atom and H to the Ga atom, and its other values are for a path on which AsHC(CH₃)₃ goes to the Ga atom and H to the Sb atom.", "r²SCAN+rVV10": 1.26, "HSE06-D3(BJ)": 1.35, "rev-vdW-DF2": 1.2, "RPBE": 1.21, "ωB97M-V": 1.6}, {"member": "AsH₂C(CH₃)₃(g) → AsH₂* + C(CH₃)₃*", "note": "No path was found."}, {"member": "AsH₃(g) → AsH₂* + H*", "note": "Its reaction energy is for the product in which AsH₂ goes to the Sb atom and H to the Ga atom, and its other values are for a path on which AsH₂ goes to the Ga atom and H to the Sb atom.", "r²SCAN+rVV10": 1.07, "HSE06-D3(BJ)": 1.15, "rev-vdW-DF2": 0.96, "RPBE": 0.99, "ωB97M-V": 1.38}, {"member": "Bi(CH₃)₃(g) → Bi(CH₃)₂* + CH₃*", "note": "Its own record lists a doubt.", "r²SCAN+rVV10": 1.31, "HSE06-D3(BJ)": 1.4, "rev-vdW-DF2": 1.25, "RPBE": 1.27}, {"member": "CBr₄(g) → CBr₃* + Br*", "note": "No path was found."}, {"member": "CCl₄(g) → CCl₃* + Cl*", "note": "No path was found."}, {"member": "Ga(CH₃)₃(g) → Ga(CH₃)₂* + CH₃*", "r²SCAN+rVV10": 0.2, "HSE06-D3(BJ)": 0.24, "rev-vdW-DF2": 0.28, "RPBE": 0.3, "ωB97M-V": 0.18}, {"member": "Ga(C₂H₅)₃(g) → Ga(C₂H₅)₂* + C₂H₅*", "note": "In its lowest product a fragment is also bonded to a further atom of the surface, and other members may have missed such a form.", "r²SCAN+rVV10": 0.31, "HSE06-D3(BJ)": 0.34, "rev-vdW-DF2": 0.37, "RPBE": 0.36, "ωB97M-V": 0.32}, {"member": "GaCl₃(g) → GaCl₂* + Cl*", "r²SCAN+rVV10": 0.87, "HSE06-D3(BJ)": 0.84, "rev-vdW-DF2": 0.78, "RPBE": 0.63, "ωB97M-V": 0.8}, {"member": "GeH₄(g) → GeH₃* + H*", "note": "Its reaction energy is for the product in which GeH₃ goes to the Sb atom and H to the Ga atom, and its other values are for a path on which GeH₃ goes to the Ga atom and H to the Sb atom.", "r²SCAN+rVV10": 1.01, "HSE06-D3(BJ)": 1.04, "rev-vdW-DF2": 0.98, "RPBE": 1.04, "ωB97M-V": 1.31}, {"member": "H₂O(g) → OH* + H*", "r²SCAN+rVV10": 1.53, "HSE06-D3(BJ)": 1.64, "rev-vdW-DF2": 1.42, "RPBE": 1.42, "ωB97M-V": 1.73}, {"member": "H₂S(g) → SH* + H*", "r²SCAN+rVV10": 1.05, "HSE06-D3(BJ)": 1.13, "rev-vdW-DF2": 1.04, "RPBE": 1.04, "ωB97M-V": 1.28}, {"member": "H₂Se(g) → SeH* + H*", "r²SCAN+rVV10": 0.84, "HSE06-D3(BJ)": 0.91, "rev-vdW-DF2": 0.83, "RPBE": 0.81, "ωB97M-V": 1.04}, {"member": "In(CH₃)₃(g) → In(CH₃)₂* + CH₃*", "note": "A path with no barrier was found."}, {"member": "NH₂N(CH₃)₂(g) → NH₂* + N(CH₃)₂*", "note": "Its own record lists a doubt.", "r²SCAN+rVV10": 1.43, "HSE06-D3(BJ)": 1.85, "rev-vdW-DF2": 1.3, "RPBE": 1.6}, {"member": "NH₃(g) → NH₂* + H*", "r²SCAN+rVV10": 2.13, "HSE06-D3(BJ)": 2.22, "rev-vdW-DF2": 2.0, "RPBE": 2.01, "ωB97M-V": 2.29}, {"member": "PH₂C(CH₃)₃(g) → PHC(CH₃)₃* + H*", "note": "Its reaction energy is for the product in which PHC(CH₃)₃ goes to the Sb atom and H to the Ga atom, and its other values are for a path on which PHC(CH₃)₃ goes to the Ga atom and H to the Sb atom.", "r²SCAN+rVV10": 1.57, "HSE06-D3(BJ)": 1.64, "rev-vdW-DF2": 1.51, "RPBE": 1.5, "ωB97M-V": 1.84}, {"member": "PH₃(g) → PH₂* + H*", "note": "Its reaction energy is for the product in which PH₂ goes to the Sb atom and H to the Ga atom, and its other values are for a path on which PH₂ goes to the Ga atom and H to the Sb atom.", "r²SCAN+rVV10": 1.44, "HSE06-D3(BJ)": 1.53, "rev-vdW-DF2": 1.32, "RPBE": 1.33, "ωB97M-V": 1.72}, {"member": "Sb(CH₃)₃(g) → Sb(CH₃)₂* + CH₃*", "note": "Its own record lists a doubt.", "r²SCAN+rVV10": 1.9, "HSE06-D3(BJ)": 2.04, "rev-vdW-DF2": 1.73, "RPBE": 1.78}, {"member": "SbH₃(g) → SbH₂* + H*", "note": "Its reaction energy is for the product in which SbH₂ goes to the Sb atom and H to the Ga atom, and its other values are for a path on which SbH₂ goes to the Ga atom and H to the Sb atom.", "r²SCAN+rVV10": 0.81, "HSE06-D3(BJ)": 0.9, "rev-vdW-DF2": 0.72, "RPBE": 0.76, "ωB97M-V": 1.13}, {"member": "SiH₄(g) → SiH₃* + H*", "note": "Its reaction energy is for the product in which SiH₃ goes to the Sb atom and H to the Ga atom, and its other values are for a path on which SiH₃ goes to the Ga atom and H to the Sb atom.", "r²SCAN+rVV10": 1.15, "HSE06-D3(BJ)": 1.19, "rev-vdW-DF2": 1.14, "RPBE": 1.18, "ωB97M-V": 1.47}, {"member": "Si₂H₆(g) → SiH₃* + SiH₃*", "r²SCAN+rVV10": 1.56, "HSE06-D3(BJ)": 1.54, "rev-vdW-DF2": 1.53, "RPBE": 1.39, "ωB97M-V": 1.79}, {"member": "Te(C₂H₅)₂(g) → TeC₂H₅* + C₂H₅*", "note": "Its reaction energy is for the product in which TeC₂H₅ goes to the Ga atom and C₂H₅ to the Sb atom, and its other values are for a path on which TeC₂H₅ goes to the Sb atom and C₂H₅ to the Ga atom.", "r²SCAN+rVV10": 1.65, "HSE06-D3(BJ)": 1.88, "rev-vdW-DF2": 1.5, "RPBE": 1.66}, {"member": "Zn(CH₃)₂(g) → ZnCH₃* + CH₃*", "r²SCAN+rVV10": 0.21, "HSE06-D3(BJ)": 0.26, "rev-vdW-DF2": 0.34, "RPBE": 0.16, "ωB97M-V": 0.37}, {"member": "Zn(C₂H₅)₂(g) → ZnC₂H₅* + C₂H₅*", "r²SCAN+rVV10": 0.09, "HSE06-D3(BJ)": 0.09, "rev-vdW-DF2": 0.22, "RPBE": 0.23, "ωB97M-V": 0.13}], "agreement": {"margin": 0.03, "all methods but RPBE": {"on_each_member's_sign": {"agree": 23, "disagree": 0}, "on_each_pair's_order": {"agree": 231, "disagree": 9, "too_close_to_tell": 13}}, "all methods": {"on_each_member's_sign": {"agree": 23, "disagree": 0}, "on_each_pair's_order": {"agree": 228, "disagree": 12, "too_close_to_tell": 13}}, "HSE06-D3(BJ) against r²SCAN+rVV10": {"on_each_member's_sign": {"agree": 23, "disagree": 0}, "on_each_pair's_order": {"agree": 238, "disagree": 4, "too_close_to_tell": 11}, "mean_difference": 0.0874, "mean_absolute_difference_as_percent_of_the_mean_size": 8.1, "mean_absolute_difference_in_changes_between_members_as_percent_of_their_mean_size": 13.3}, "rev-vdW-DF2 against r²SCAN+rVV10": {"on_each_member's_sign": {"agree": 23, "disagree": 0}, "on_each_pair's_order": {"agree": 241, "disagree": 0, "too_close_to_tell": 12}, "mean_difference": -0.0522, "mean_absolute_difference_as_percent_of_the_mean_size": 8.1, "mean_absolute_difference_in_changes_between_members_as_percent_of_their_mean_size": 15.7}, "ωB97M-V against r²SCAN+rVV10": {"on_each_member's_sign": {"agree": 18, "disagree": 0}, "on_each_pair's_order": {"agree": 141, "disagree": 3, "too_close_to_tell": 9}, "mean_difference": 0.178, "mean_absolute_difference_as_percent_of_the_mean_size": 20.3, "mean_absolute_difference_in_changes_between_members_as_percent_of_their_mean_size": 24.2}, "RPBE against r²SCAN+rVV10": {"on_each_member's_sign": {"agree": 23, "disagree": 0}, "on_each_pair's_order": {"agree": 236, "disagree": 6, "too_close_to_tell": 11}, "mean_difference": -0.0413, "mean_absolute_difference_as_percent_of_the_mean_size": 7.7, "mean_absolute_difference_in_changes_between_members_as_percent_of_their_mean_size": 15.8}}}, {"quantity": "the largest rise on the whole way from the reactants to the products, any desorption included, in eV", "methods_and_checks": ["Plane-wave PAW DFT on slabs in the DFT code, with no zero-point terms. A learned potential proposed the structures, r²SCAN+rVV10 converged them, and any other method is a single point on those. This sort of step missed our check against measurements. Against 3 measured activation energies of hydrides' and HCl's sticking on Si(001) and Ge(001), with zero-point terms added and the lowest of our mechanisms for each, r²SCAN+rVV10 was off by 0.33 eV on average (98% of their mean size), and too low in each. On the same structures the error was 0.26 eV (77%) in HSE06-D3(BJ), 0.21 eV (62%) in rev-vdW-DF2, 0.19 eV (57%) in RPBE. An apparent activation energy of sticking is only a rough measure of the saddle's energy from the gas. RPBE has no dispersion term, so can put a state that dispersion binds, as it does a large adsorbed molecule, far too high. The methods' agreement is therefore also counted without it."], "members": [{"member": "Al(CH₃)₃(g) → Al(CH₃)₂* + CH₃*", "note": "In its lowest product a fragment is also bonded to a further atom of the surface, and other members may have missed such a form.", "r²SCAN+rVV10": 0.33, "HSE06-D3(BJ)": 0.33, "rev-vdW-DF2": 0.38, "RPBE": 0.31, "ωB97M-V": 0.25}, {"member": "As(CH₃)₃(g) → As(CH₃)₂* + CH₃*", "note": "Its own record lists a doubt.", "r²SCAN+rVV10": 2.34, "HSE06-D3(BJ)": 2.56, "rev-vdW-DF2": 2.06, "RPBE": 2.17}, {"member": "AsH₂C(CH₃)₃(g) → AsHC(CH₃)₃* + H*", "note": "Its reaction energy is for the product in which AsHC(CH₃)₃ goes to the Sb atom and H to the Ga atom, and its other values are for a path on which AsHC(CH₃)₃ goes to the Ga atom and H to the Sb atom.", "r²SCAN+rVV10": 1.26, "HSE06-D3(BJ)": 1.35, "rev-vdW-DF2": 1.2, "RPBE": 1.21, "ωB97M-V": 1.6}, {"member": "AsH₂C(CH₃)₃(g) → AsH₂* + C(CH₃)₃*", "note": "No path was found."}, {"member": "AsH₃(g) → AsH₂* + H*", "note": "Its reaction energy is for the product in which AsH₂ goes to the Sb atom and H to the Ga atom, and its other values are for a path on which AsH₂ goes to the Ga atom and H to the Sb atom.", "r²SCAN+rVV10": 1.07, "HSE06-D3(BJ)": 1.15, "rev-vdW-DF2": 0.96, "RPBE": 0.99, "ωB97M-V": 1.38}, {"member": "Bi(CH₃)₃(g) → Bi(CH₃)₂* + CH₃*", "note": "Its own record lists a doubt.", "r²SCAN+rVV10": 1.31, "HSE06-D3(BJ)": 1.4, "rev-vdW-DF2": 1.25, "RPBE": 1.34}, {"member": "CBr₄(g) → CBr₃* + Br*", "note": "No path was found."}, {"member": "CCl₄(g) → CCl₃* + Cl*", "note": "No path was found."}, {"member": "Ga(CH₃)₃(g) → Ga(CH₃)₂* + CH₃*", "r²SCAN+rVV10": 0.2, "HSE06-D3(BJ)": 0.24, "rev-vdW-DF2": 0.28, "RPBE": 0.49, "ωB97M-V": 0.18}, {"member": "Ga(C₂H₅)₃(g) → Ga(C₂H₅)₂* + C₂H₅*", "note": "In its lowest product a fragment is also bonded to a further atom of the surface, and other members may have missed such a form.", "r²SCAN+rVV10": 0.31, "HSE06-D3(BJ)": 0.34, "rev-vdW-DF2": 0.37, "RPBE": 0.61, "ωB97M-V": 0.32}, {"member": "GaCl₃(g) → GaCl₂* + Cl*", "r²SCAN+rVV10": 0.87, "HSE06-D3(BJ)": 0.84, "rev-vdW-DF2": 0.78, "RPBE": 0.63, "ωB97M-V": 0.8}, {"member": "GeH₄(g) → GeH₃* + H*", "note": "Its reaction energy is for the product in which GeH₃ goes to the Sb atom and H to the Ga atom, and its other values are for a path on which GeH₃ goes to the Ga atom and H to the Sb atom.", "r²SCAN+rVV10": 1.01, "HSE06-D3(BJ)": 1.04, "rev-vdW-DF2": 0.98, "RPBE": 1.17, "ωB97M-V": 1.31}, {"member": "H₂O(g) → OH* + H*", "r²SCAN+rVV10": 1.53, "HSE06-D3(BJ)": 1.64, "rev-vdW-DF2": 1.42, "RPBE": 1.42, "ωB97M-V": 1.73}, {"member": "H₂S(g) → SH* + H*", "r²SCAN+rVV10": 1.05, "HSE06-D3(BJ)": 1.13, "rev-vdW-DF2": 1.04, "RPBE": 1.04, "ωB97M-V": 1.28}, {"member": "H₂Se(g) → SeH* + H*", "r²SCAN+rVV10": 0.84, "HSE06-D3(BJ)": 0.91, "rev-vdW-DF2": 0.83, "RPBE": 0.81, "ωB97M-V": 1.04}, {"member": "In(CH₃)₃(g) → In(CH₃)₂* + CH₃*", "note": "A path with no barrier was found. The rise from the adsorbed complex is unknown."}, {"member": "NH₂N(CH₃)₂(g) → NH₂* + N(CH₃)₂*", "note": "Its own record lists a doubt.", "r²SCAN+rVV10": 1.43, "HSE06-D3(BJ)": 1.85, "rev-vdW-DF2": 1.3, "RPBE": 1.6}, {"member": "NH₃(g) → NH₂* + H*", "r²SCAN+rVV10": 2.13, "HSE06-D3(BJ)": 2.22, "rev-vdW-DF2": 2.0, "RPBE": 2.01, "ωB97M-V": 2.29}, {"member": "PH₂C(CH₃)₃(g) → PHC(CH₃)₃* + H*", "note": "Its reaction energy is for the product in which PHC(CH₃)₃ goes to the Sb atom and H to the Ga atom, and its other values are for a path on which PHC(CH₃)₃ goes to the Ga atom and H to the Sb atom.", "r²SCAN+rVV10": 1.57, "HSE06-D3(BJ)": 1.64, "rev-vdW-DF2": 1.51, "RPBE": 1.5, "ωB97M-V": 1.84}, {"member": "PH₃(g) → PH₂* + H*", "note": "Its reaction energy is for the product in which PH₂ goes to the Sb atom and H to the Ga atom, and its other values are for a path on which PH₂ goes to the Ga atom and H to the Sb atom.", "r²SCAN+rVV10": 1.44, "HSE06-D3(BJ)": 1.53, "rev-vdW-DF2": 1.32, "RPBE": 1.33, "ωB97M-V": 1.72}, {"member": "Sb(CH₃)₃(g) → Sb(CH₃)₂* + CH₃*", "note": "Its own record lists a doubt.", "r²SCAN+rVV10": 1.9, "HSE06-D3(BJ)": 2.04, "rev-vdW-DF2": 1.73, "RPBE": 1.78}, {"member": "SbH₃(g) → SbH₂* + H*", "note": "Its reaction energy is for the product in which SbH₂ goes to the Sb atom and H to the Ga atom, and its other values are for a path on which SbH₂ goes to the Ga atom and H to the Sb atom.", "r²SCAN+rVV10": 0.81, "HSE06-D3(BJ)": 0.9, "rev-vdW-DF2": 0.72, "RPBE": 0.76, "ωB97M-V": 1.13}, {"member": "SiH₄(g) → SiH₃* + H*", "note": "Its reaction energy is for the product in which SiH₃ goes to the Sb atom and H to the Ga atom, and its other values are for a path on which SiH₃ goes to the Ga atom and H to the Sb atom.", "r²SCAN+rVV10": 1.15, "HSE06-D3(BJ)": 1.19, "rev-vdW-DF2": 1.14, "RPBE": 1.3, "ωB97M-V": 1.47}, {"member": "Si₂H₆(g) → SiH₃* + SiH₃*", "r²SCAN+rVV10": 1.56, "HSE06-D3(BJ)": 1.54, "rev-vdW-DF2": 1.53, "RPBE": 1.64, "ωB97M-V": 1.79}, {"member": "Te(C₂H₅)₂(g) → TeC₂H₅* + C₂H₅*", "note": "Its reaction energy is for the product in which TeC₂H₅ goes to the Ga atom and C₂H₅ to the Sb atom, and its other values are for a path on which TeC₂H₅ goes to the Sb atom and C₂H₅ to the Ga atom.", "r²SCAN+rVV10": 1.65, "HSE06-D3(BJ)": 1.88, "rev-vdW-DF2": 1.5, "RPBE": 1.66}, {"member": "Zn(CH₃)₂(g) → ZnCH₃* + CH₃*", "r²SCAN+rVV10": 0.21, "HSE06-D3(BJ)": 0.26, "rev-vdW-DF2": 0.34, "RPBE": 0.49, "ωB97M-V": 0.37}, {"member": "Zn(C₂H₅)₂(g) → ZnC₂H₅* + C₂H₅*", "r²SCAN+rVV10": 0.09, "HSE06-D3(BJ)": 0.09, "rev-vdW-DF2": 0.22, "RPBE": 0.55, "ωB97M-V": 0.13}], "agreement": {"margin": 0.03, "all methods but RPBE": {"on_each_member's_sign": {"agree": 23, "disagree": 0}, "on_each_pair's_order": {"agree": 231, "disagree": 9, "too_close_to_tell": 13}}, "all methods": {"on_each_member's_sign": {"agree": 23, "disagree": 0}, "on_each_pair's_order": {"agree": 223, "disagree": 17, "too_close_to_tell": 13}}, "HSE06-D3(BJ) against r²SCAN+rVV10": {"on_each_member's_sign": {"agree": 23, "disagree": 0}, "on_each_pair's_order": {"agree": 238, "disagree": 4, "too_close_to_tell": 11}, "mean_difference": 0.0874, "mean_absolute_difference_as_percent_of_the_mean_size": 8.1, "mean_absolute_difference_in_changes_between_members_as_percent_of_their_mean_size": 13.3}, "rev-vdW-DF2 against r²SCAN+rVV10": {"on_each_member's_sign": {"agree": 23, "disagree": 0}, "on_each_pair's_order": {"agree": 241, "disagree": 0, "too_close_to_tell": 12}, "mean_difference": -0.0522, "mean_absolute_difference_as_percent_of_the_mean_size": 8.1, "mean_absolute_difference_in_changes_between_members_as_percent_of_their_mean_size": 15.7}, "ωB97M-V against r²SCAN+rVV10": {"on_each_member's_sign": {"agree": 18, "disagree": 0}, "on_each_pair's_order": {"agree": 141, "disagree": 3, "too_close_to_tell": 9}, "mean_difference": 0.178, "mean_absolute_difference_as_percent_of_the_mean_size": 20.3, "mean_absolute_difference_in_changes_between_members_as_percent_of_their_mean_size": 24.2}, "RPBE against r²SCAN+rVV10": {"on_each_member's_sign": {"agree": 23, "disagree": 0}, "on_each_pair's_order": {"agree": 230, "disagree": 11, "too_close_to_tell": 12}, "mean_difference": 0.0326, "mean_absolute_difference_as_percent_of_the_mean_size": 11.9, "mean_absolute_difference_in_changes_between_members_as_percent_of_their_mean_size": 27.5}}}, {"quantity": "the saddle's energy from the gas, in eV", "methods_and_checks": ["Plane-wave PAW DFT on slabs in the DFT code, with no zero-point terms. A learned potential proposed the structures, r²SCAN+rVV10 converged them, and any other method is a single point on those. This sort of step missed our check against measurements. Against 3 measured activation energies of hydrides' and HCl's sticking on Si(001) and Ge(001), with zero-point terms added and the lowest of our mechanisms for each, r²SCAN+rVV10 was off by 0.33 eV on average (98% of their mean size), and too low in each. On the same structures the error was 0.26 eV (77%) in HSE06-D3(BJ), 0.21 eV (62%) in rev-vdW-DF2, 0.19 eV (57%) in RPBE. An apparent activation energy of sticking is only a rough measure of the saddle's energy from the gas. RPBE has no dispersion term, so can put a state that dispersion binds, as it does a large adsorbed molecule, far too high. The methods' agreement is therefore also counted without it."], "members": [{"member": "Al(CH₃)₃(g) → Al(CH₃)₂* + CH₃*", "note": "In its lowest product a fragment is also bonded to a further atom of the surface, and other members may have missed such a form.", "r²SCAN+rVV10": -0.68, "HSE06-D3(BJ)": -0.89, "rev-vdW-DF2": -0.42, "RPBE": 0.31, "ωB97M-V": -0.77}, {"member": "As(CH₃)₃(g) → As(CH₃)₂* + CH₃*", "note": "Its own record lists a doubt.", "r²SCAN+rVV10": 1.22, "HSE06-D3(BJ)": 1.18, "rev-vdW-DF2": 1.19, "RPBE": 2.05}, {"member": "AsH₂C(CH₃)₃(g) → AsHC(CH₃)₃* + H*", "note": "Its reaction energy is for the product in which AsHC(CH₃)₃ goes to the Sb atom and H to the Ga atom, and its other values are for a path on which AsHC(CH₃)₃ goes to the Ga atom and H to the Sb atom.", "r²SCAN+rVV10": 0.28, "HSE06-D3(BJ)": 0.09, "rev-vdW-DF2": 0.43, "RPBE": 1.16, "ωB97M-V": 0.56}, {"member": "AsH₂C(CH₃)₃(g) → AsH₂* + C(CH₃)₃*", "note": "No path was found."}, {"member": "AsH₃(g) → AsH₂* + H*", "note": "Its reaction energy is for the product in which AsH₂ goes to the Sb atom and H to the Ga atom, and its other values are for a path on which AsH₂ goes to the Ga atom and H to the Sb atom.", "r²SCAN+rVV10": 0.43, "HSE06-D3(BJ)": 0.33, "rev-vdW-DF2": 0.48, "RPBE": 0.95, "ωB97M-V": 0.72}, {"member": "Bi(CH₃)₃(g) → Bi(CH₃)₂* + CH₃*", "note": "Its own record lists a doubt.", "r²SCAN+rVV10": 0.45, "HSE06-D3(BJ)": 0.25, "rev-vdW-DF2": 0.57, "RPBE": 1.34}, {"member": "CBr₄(g) → CBr₃* + Br*", "note": "No path was found."}, {"member": "CCl₄(g) → CCl₃* + Cl*", "note": "No path was found."}, {"member": "Ga(CH₃)₃(g) → Ga(CH₃)₂* + CH₃*", "r²SCAN+rVV10": -0.67, "HSE06-D3(BJ)": -0.82, "rev-vdW-DF2": -0.4, "RPBE": 0.49, "ωB97M-V": -0.67}, {"member": "Ga(C₂H₅)₃(g) → Ga(C₂H₅)₂* + C₂H₅*", "note": "In its lowest product a fragment is also bonded to a further atom of the surface, and other members may have missed such a form.", "r²SCAN+rVV10": -0.87, "HSE06-D3(BJ)": -1.06, "rev-vdW-DF2": -0.6, "RPBE": 0.61, "ωB97M-V": -0.89}, {"member": "GaCl₃(g) → GaCl₂* + Cl*", "r²SCAN+rVV10": -1.22, "HSE06-D3(BJ)": -1.49, "rev-vdW-DF2": -1.1, "RPBE": -0.31, "ωB97M-V": -1.3}, {"member": "GeH₄(g) → GeH₃* + H*", "note": "Its reaction energy is for the product in which GeH₃ goes to the Sb atom and H to the Ga atom, and its other values are for a path on which GeH₃ goes to the Ga atom and H to the Sb atom.", "r²SCAN+rVV10": 0.67, "HSE06-D3(BJ)": 0.57, "rev-vdW-DF2": 0.7, "RPBE": 1.17, "ωB97M-V": 0.93}, {"member": "H₂O(g) → OH* + H*", "r²SCAN+rVV10": 0.7, "HSE06-D3(BJ)": 0.85, "rev-vdW-DF2": 0.75, "RPBE": 1.09, "ωB97M-V": 0.91}, {"member": "H₂S(g) → SH* + H*", "r²SCAN+rVV10": 0.28, "HSE06-D3(BJ)": 0.24, "rev-vdW-DF2": 0.38, "RPBE": 0.83, "ωB97M-V": 0.56}, {"member": "H₂Se(g) → SeH* + H*", "r²SCAN+rVV10": 0.02, "HSE06-D3(BJ)": -0.06, "rev-vdW-DF2": 0.12, "RPBE": 0.59, "ωB97M-V": 0.33}, {"member": "In(CH₃)₃(g) → In(CH₃)₂* + CH₃*", "note": "A path with no barrier was found."}, {"member": "NH₂N(CH₃)₂(g) → NH₂* + N(CH₃)₂*", "note": "Its own record lists a doubt.", "r²SCAN+rVV10": 0.08, "HSE06-D3(BJ)": 0.44, "rev-vdW-DF2": 0.17, "RPBE": 1.15}, {"member": "NH₃(g) → NH₂* + H*", "r²SCAN+rVV10": 0.91, "HSE06-D3(BJ)": 0.98, "rev-vdW-DF2": 0.97, "RPBE": 1.38, "ωB97M-V": 1.05}, {"member": "PH₂C(CH₃)₃(g) → PHC(CH₃)₃* + H*", "note": "Its reaction energy is for the product in which PHC(CH₃)₃ goes to the Sb atom and H to the Ga atom, and its other values are for a path on which PHC(CH₃)₃ goes to the Ga atom and H to the Sb atom.", "r²SCAN+rVV10": 0.38, "HSE06-D3(BJ)": 0.22, "rev-vdW-DF2": 0.53, "RPBE": 1.28, "ωB97M-V": 0.63}, {"member": "PH₃(g) → PH₂* + H*", "note": "Its reaction energy is for the product in which PH₂ goes to the Sb atom and H to the Ga atom, and its other values are for a path on which PH₂ goes to the Ga atom and H to the Sb atom.", "r²SCAN+rVV10": 0.64, "HSE06-D3(BJ)": 0.57, "rev-vdW-DF2": 0.69, "RPBE": 1.15, "ωB97M-V": 0.95}, {"member": "Sb(CH₃)₃(g) → Sb(CH₃)₂* + CH₃*", "note": "Its own record lists a doubt.", "r²SCAN+rVV10": 0.82, "HSE06-D3(BJ)": 0.66, "rev-vdW-DF2": 0.88, "RPBE": 1.67}, {"member": "SbH₃(g) → SbH₂* + H*", "note": "Its reaction energy is for the product in which SbH₂ goes to the Sb atom and H to the Ga atom, and its other values are for a path on which SbH₂ goes to the Ga atom and H to the Sb atom.", "r²SCAN+rVV10": 0.18, "HSE06-D3(BJ)": 0.02, "rev-vdW-DF2": 0.24, "RPBE": 0.73, "ωB97M-V": 0.45}, {"member": "SiH₄(g) → SiH₃* + H*", "note": "Its reaction energy is for the product in which SiH₃ goes to the Sb atom and H to the Ga atom, and its other values are for a path on which SiH₃ goes to the Ga atom and H to the Sb atom.", "r²SCAN+rVV10": 0.82, "HSE06-D3(BJ)": 0.73, "rev-vdW-DF2": 0.87, "RPBE": 1.3, "ωB97M-V": 1.09}, {"member": "Si₂H₆(g) → SiH₃* + SiH₃*", "r²SCAN+rVV10": 1.0, "HSE06-D3(BJ)": 0.74, "rev-vdW-DF2": 1.05, "RPBE": 1.64, "ωB97M-V": 1.13}, {"member": "Te(C₂H₅)₂(g) → TeC₂H₅* + C₂H₅*", "note": "Its reaction energy is for the product in which TeC₂H₅ goes to the Ga atom and C₂H₅ to the Sb atom, and its other values are for a path on which TeC₂H₅ goes to the Sb atom and C₂H₅ to the Ga atom.", "r²SCAN+rVV10": 0.28, "HSE06-D3(BJ)": 0.24, "rev-vdW-DF2": 0.3, "RPBE": 1.35}, {"member": "Zn(CH₃)₂(g) → ZnCH₃* + CH₃*", "r²SCAN+rVV10": -0.48, "HSE06-D3(BJ)": -0.58, "rev-vdW-DF2": -0.15, "RPBE": 0.49, "ωB97M-V": -0.4}, {"member": "Zn(C₂H₅)₂(g) → ZnC₂H₅* + C₂H₅*", "r²SCAN+rVV10": -0.79, "HSE06-D3(BJ)": -0.94, "rev-vdW-DF2": -0.42, "RPBE": 0.55, "ωB97M-V": -0.75}], "agreement": {"margin": 0.03, "all methods but RPBE": {"on_each_member's_sign": {"agree": 21, "disagree": 1, "too_close_to_tell": 1}, "on_each_pair's_order": {"agree": 223, "disagree": 17, "too_close_to_tell": 13}}, "all methods": {"on_each_member's_sign": {"agree": 16, "disagree": 6, "too_close_to_tell": 1}, "on_each_pair's_order": {"agree": 193, "disagree": 44, "too_close_to_tell": 16}}, "HSE06-D3(BJ) against r²SCAN+rVV10": {"on_each_member's_sign": {"agree": 21, "disagree": 0, "too_close_to_tell": 2}, "on_each_pair's_order": {"agree": 228, "disagree": 11, "too_close_to_tell": 14}, "mean_difference": -0.0948, "mean_absolute_difference_as_percent_of_the_mean_size": 24.1, "mean_absolute_difference_in_changes_between_members_as_percent_of_their_mean_size": 18.5}, "rev-vdW-DF2 against r²SCAN+rVV10": {"on_each_member's_sign": {"agree": 22, "disagree": 0, "too_close_to_tell": 1}, "on_each_pair's_order": {"agree": 242, "disagree": 1, "too_close_to_tell": 10}, "mean_difference": 0.121, "mean_absolute_difference_as_percent_of_the_mean_size": 20.5, "mean_absolute_difference_in_changes_between_members_as_percent_of_their_mean_size": 15.0}, "ωB97M-V against r²SCAN+rVV10": {"on_each_member's_sign": {"agree": 17, "disagree": 0, "too_close_to_tell": 1}, "on_each_pair's_order": {"agree": 146, "disagree": 2, "too_close_to_tell": 5}, "mean_difference": 0.163, "mean_absolute_difference_as_percent_of_the_mean_size": 30.0, "mean_absolute_difference_in_changes_between_members_as_percent_of_their_mean_size": 19.8}, "RPBE against r²SCAN+rVV10": {"on_each_member's_sign": {"agree": 17, "disagree": 5, "too_close_to_tell": 1}, "on_each_pair's_order": {"agree": 205, "disagree": 29, "too_close_to_tell": 19}, "mean_difference": 0.805, "mean_absolute_difference_as_percent_of_the_mean_size": 133.5, "mean_absolute_difference_in_changes_between_members_as_percent_of_their_mean_size": 44.5}}}, {"quantity": "the adsorption energy, in eV", "methods_and_checks": ["Plane-wave PAW DFT on slabs in the DFT code, with no zero-point terms. A learned potential proposed the structures, r²SCAN+rVV10 converged them, and any other method is a single point on those. This sort of step missed our check against measurements. Against 3 measured activation energies of hydrides' and HCl's sticking on Si(001) and Ge(001), with zero-point terms added and the lowest of our mechanisms for each, r²SCAN+rVV10 was off by 0.33 eV on average (98% of their mean size), and too low in each. On the same structures the error was 0.26 eV (77%) in HSE06-D3(BJ), 0.21 eV (62%) in rev-vdW-DF2, 0.19 eV (57%) in RPBE. An apparent activation energy of sticking is only a rough measure of the saddle's energy from the gas. RPBE has no dispersion term, so can put a state that dispersion binds, as it does a large adsorbed molecule, far too high. The methods' agreement is therefore also counted without it."], "members": [{"member": "Al(CH₃)₃(g) → Al(CH₃)₂* + CH₃*", "note": "In its lowest product a fragment is also bonded to a further atom of the surface, and other members may have missed such a form.", "r²SCAN+rVV10": -1.01, "HSE06-D3(BJ)": -1.22, "rev-vdW-DF2": -0.81, "RPBE": 0.04, "ωB97M-V": -1.02}, {"member": "As(CH₃)₃(g) → As(CH₃)₂* + CH₃*", "note": "Its own record lists a doubt.", "r²SCAN+rVV10": -1.13, "HSE06-D3(BJ)": -1.38, "rev-vdW-DF2": -0.87, "RPBE": -0.12}, {"member": "AsH₂C(CH₃)₃(g) → AsHC(CH₃)₃* + H*", "note": "Its reaction energy is for the product in which AsHC(CH₃)₃ goes to the Sb atom and H to the Ga atom, and its other values are for a path on which AsHC(CH₃)₃ goes to the Ga atom and H to the Sb atom.", "r²SCAN+rVV10": -0.98, "HSE06-D3(BJ)": -1.25, "rev-vdW-DF2": -0.77, "RPBE": -0.05, "ωB97M-V": -1.04}, {"member": "AsH₂C(CH₃)₃(g) → AsH₂* + C(CH₃)₃*", "r²SCAN+rVV10": -0.98, "HSE06-D3(BJ)": -1.25, "rev-vdW-DF2": -0.77, "RPBE": -0.05, "ωB97M-V": -1.04}, {"member": "AsH₃(g) → AsH₂* + H*", "note": "Its reaction energy is for the product in which AsH₂ goes to the Sb atom and H to the Ga atom, and its other values are for a path on which AsH₂ goes to the Ga atom and H to the Sb atom.", "r²SCAN+rVV10": -0.63, "HSE06-D3(BJ)": -0.83, "rev-vdW-DF2": -0.47, "RPBE": -0.04, "ωB97M-V": -0.66}, {"member": "Bi(CH₃)₃(g) → Bi(CH₃)₂* + CH₃*", "note": "Its own record lists a doubt.", "r²SCAN+rVV10": -0.86, "HSE06-D3(BJ)": -1.15, "rev-vdW-DF2": -0.68, "RPBE": 0.07}, {"member": "CBr₄(g) → CBr₃* + Br*", "r²SCAN+rVV10": -0.61, "HSE06-D3(BJ)": -0.76, "rev-vdW-DF2": -0.56, "RPBE": 0.18}, {"member": "CCl₄(g) → CCl₃* + Cl*", "r²SCAN+rVV10": -0.43, "HSE06-D3(BJ)": -0.56, "rev-vdW-DF2": -0.36, "RPBE": 0.29, "ωB97M-V": -0.51}, {"member": "Ga(CH₃)₃(g) → Ga(CH₃)₂* + CH₃*", "r²SCAN+rVV10": -0.88, "HSE06-D3(BJ)": -1.06, "rev-vdW-DF2": -0.68, "RPBE": 0.19, "ωB97M-V": -0.85}, {"member": "Ga(C₂H₅)₃(g) → Ga(C₂H₅)₂* + C₂H₅*", "note": "In its lowest product a fragment is also bonded to a further atom of the surface, and other members may have missed such a form.", "r²SCAN+rVV10": -1.17, "HSE06-D3(BJ)": -1.4, "rev-vdW-DF2": -0.97, "RPBE": 0.25, "ωB97M-V": -1.21}, {"member": "GaCl₃(g) → GaCl₂* + Cl*", "r²SCAN+rVV10": -2.09, "HSE06-D3(BJ)": -2.33, "rev-vdW-DF2": -1.89, "RPBE": -0.94, "ωB97M-V": -2.1}, {"member": "GeH₄(g) → GeH₃* + H*", "note": "Its reaction energy is for the product in which GeH₃ goes to the Sb atom and H to the Ga atom, and its other values are for a path on which GeH₃ goes to the Ga atom and H to the Sb atom.", "r²SCAN+rVV10": -0.34, "HSE06-D3(BJ)": -0.47, "rev-vdW-DF2": -0.28, "RPBE": 0.12, "ωB97M-V": -0.38}, {"member": "H₂O(g) → OH* + H*", "r²SCAN+rVV10": -0.83, "HSE06-D3(BJ)": -0.79, "rev-vdW-DF2": -0.68, "RPBE": -0.34, "ωB97M-V": -0.82}, {"member": "H₂S(g) → SH* + H*", "r²SCAN+rVV10": -0.78, "HSE06-D3(BJ)": -0.89, "rev-vdW-DF2": -0.66, "RPBE": -0.2, "ωB97M-V": -0.72}, {"member": "H₂Se(g) → SeH* + H*", "r²SCAN+rVV10": -0.82, "HSE06-D3(BJ)": -0.97, "rev-vdW-DF2": -0.71, "RPBE": -0.22, "ωB97M-V": -0.72}, {"member": "In(CH₃)₃(g) → In(CH₃)₂* + CH₃*", "r²SCAN+rVV10": -0.71, "HSE06-D3(BJ)": -0.88, "rev-vdW-DF2": -0.55, "RPBE": 0.3, "ωB97M-V": -0.79}, {"member": "NH₂N(CH₃)₂(g) → NH₂* + N(CH₃)₂*", "note": "Its own record lists a doubt.", "r²SCAN+rVV10": -1.35, "HSE06-D3(BJ)": -1.41, "rev-vdW-DF2": -1.13, "RPBE": -0.44}, {"member": "NH₃(g) → NH₂* + H*", "r²SCAN+rVV10": -1.22, "HSE06-D3(BJ)": -1.24, "rev-vdW-DF2": -1.02, "RPBE": -0.63, "ωB97M-V": -1.23}, {"member": "PH₂C(CH₃)₃(g) → PHC(CH₃)₃* + H*", "note": "Its reaction energy is for the product in which PHC(CH₃)₃ goes to the Sb atom and H to the Ga atom, and its other values are for a path on which PHC(CH₃)₃ goes to the Ga atom and H to the Sb atom.", "r²SCAN+rVV10": -1.19, "HSE06-D3(BJ)": -1.42, "rev-vdW-DF2": -0.97, "RPBE": -0.22, "ωB97M-V": -1.21}, {"member": "PH₃(g) → PH₂* + H*", "note": "Its reaction energy is for the product in which PH₂ goes to the Sb atom and H to the Ga atom, and its other values are for a path on which PH₂ goes to the Ga atom and H to the Sb atom.", "r²SCAN+rVV10": -0.8, "HSE06-D3(BJ)": -0.96, "rev-vdW-DF2": -0.63, "RPBE": -0.19, "ωB97M-V": -0.78}, {"member": "Sb(CH₃)₃(g) → Sb(CH₃)₂* + CH₃*", "note": "Its own record lists a doubt.", "r²SCAN+rVV10": -1.08, "HSE06-D3(BJ)": -1.37, "rev-vdW-DF2": -0.85, "RPBE": -0.11}, {"member": "SbH₃(g) → SbH₂* + H*", "note": "Its reaction energy is for the product in which SbH₂ goes to the Sb atom and H to the Ga atom, and its other values are for a path on which SbH₂ goes to the Ga atom and H to the Sb atom.", "r²SCAN+rVV10": -0.64, "HSE06-D3(BJ)": -0.88, "rev-vdW-DF2": -0.49, "RPBE": -0.02, "ωB97M-V": -0.68}, {"member": "SiH₄(g) → SiH₃* + H*", "note": "Its reaction energy is for the product in which SiH₃ goes to the Sb atom and H to the Ga atom, and its other values are for a path on which SiH₃ goes to the Ga atom and H to the Sb atom.", "r²SCAN+rVV10": -0.33, "HSE06-D3(BJ)": -0.45, "rev-vdW-DF2": -0.27, "RPBE": 0.12, "ωB97M-V": -0.37}, {"member": "Si₂H₆(g) → SiH₃* + SiH₃*", "r²SCAN+rVV10": -0.56, "HSE06-D3(BJ)": -0.8, "rev-vdW-DF2": -0.48, "RPBE": 0.25, "ωB97M-V": -0.66}, {"member": "Te(C₂H₅)₂(g) → TeC₂H₅* + C₂H₅*", "note": "Its reaction energy is for the product in which TeC₂H₅ goes to the Ga atom and C₂H₅ to the Sb atom, and its other values are for a path on which TeC₂H₅ goes to the Sb atom and C₂H₅ to the Ga atom.", "r²SCAN+rVV10": -1.37, "HSE06-D3(BJ)": -1.64, "rev-vdW-DF2": -1.19, "RPBE": -0.3}, {"member": "Zn(CH₃)₂(g) → ZnCH₃* + CH₃*", "r²SCAN+rVV10": -0.7, "HSE06-D3(BJ)": -0.85, "rev-vdW-DF2": -0.49, "RPBE": 0.33, "ωB97M-V": -0.77}, {"member": "Zn(C₂H₅)₂(g) → ZnC₂H₅* + C₂H₅*", "r²SCAN+rVV10": -0.88, "HSE06-D3(BJ)": -1.03, "rev-vdW-DF2": -0.64, "RPBE": 0.32, "ωB97M-V": -0.88}], "agreement": {"margin": 0.03, "all methods but RPBE": {"on_each_member's_sign": {"agree": 27, "disagree": 0}, "on_each_pair's_order": {"agree": 287, "disagree": 22, "too_close_to_tell": 42}}, "all methods": {"on_each_member's_sign": {"agree": 14, "disagree": 12, "too_close_to_tell": 1}, "on_each_pair's_order": {"agree": 206, "disagree": 107, "too_close_to_tell": 38}}, "HSE06-D3(BJ) against r²SCAN+rVV10": {"on_each_member's_sign": {"agree": 27, "disagree": 0}, "on_each_pair's_order": {"agree": 306, "disagree": 9, "too_close_to_tell": 36}, "mean_difference": -0.18, "mean_absolute_difference_as_percent_of_the_mean_size": 20.3, "mean_absolute_difference_in_changes_between_members_as_percent_of_their_mean_size": 23.1}, "rev-vdW-DF2 against r²SCAN+rVV10": {"on_each_member's_sign": {"agree": 27, "disagree": 0}, "on_each_pair's_order": {"agree": 314, "disagree": 3, "too_close_to_tell": 34}, "mean_difference": 0.167, "mean_absolute_difference_as_percent_of_the_mean_size": 18.5, "mean_absolute_difference_in_changes_between_members_as_percent_of_their_mean_size": 17.0}, "ωB97M-V against r²SCAN+rVV10": {"on_each_member's_sign": {"agree": 21, "disagree": 0}, "on_each_pair's_order": {"agree": 185, "disagree": 4, "too_close_to_tell": 21}, "mean_difference": -0.0224, "mean_absolute_difference_as_percent_of_the_mean_size": 5.1, "mean_absolute_difference_in_changes_between_members_as_percent_of_their_mean_size": 13.9}, "RPBE against r²SCAN+rVV10": {"on_each_member's_sign": {"agree": 14, "disagree": 12, "too_close_to_tell": 1}, "on_each_pair's_order": {"agree": 232, "disagree": 84, "too_close_to_tell": 35}, "mean_difference": 0.85, "mean_absolute_difference_as_percent_of_the_mean_size": 94.2, "mean_absolute_difference_in_changes_between_members_as_percent_of_their_mean_size": 72.4}}}, {"quantity": "the reaction energy, in eV", "methods_and_checks": ["Plane-wave PAW DFT on slabs in the DFT code, with no zero-point terms. A learned potential proposed the structures, r²SCAN+rVV10 converged them, and any other method is a single point on those. This sort of step missed our check against measurements. Against 3 measured activation energies of hydrides' and HCl's sticking on Si(001) and Ge(001), with zero-point terms added and the lowest of our mechanisms for each, r²SCAN+rVV10 was off by 0.33 eV on average (98% of their mean size), and too low in each. On the same structures the error was 0.26 eV (77%) in HSE06-D3(BJ), 0.21 eV (62%) in rev-vdW-DF2, 0.19 eV (57%) in RPBE. An apparent activation energy of sticking is only a rough measure of the saddle's energy from the gas. RPBE has no dispersion term, so can put a state that dispersion binds, as it does a large adsorbed molecule, far too high. The methods' agreement is therefore also counted without it."], "members": [{"member": "Al(CH₃)₃(g) → Al(CH₃)₂* + CH₃*", "note": "In its lowest product a fragment is also bonded to a further atom of the surface, and other members may have missed such a form.", "r²SCAN+rVV10": -1.15, "HSE06-D3(BJ)": -1.42, "rev-vdW-DF2": -0.89, "RPBE": -0.13, "ωB97M-V": -1.18}, {"member": "As(CH₃)₃(g) → As(CH₃)₂* + CH₃*", "note": "Its own record lists a doubt.", "r²SCAN+rVV10": -1.02, "HSE06-D3(BJ)": -1.32, "rev-vdW-DF2": -0.85, "RPBE": -0.03}, {"member": "AsH₂C(CH₃)₃(g) → AsHC(CH₃)₃* + H*", "note": "Its reaction energy is for the product in which AsHC(CH₃)₃ goes to the Sb atom and H to the Ga atom, and its other values are for a path on which AsHC(CH₃)₃ goes to the Ga atom and H to the Sb atom.", "r²SCAN+rVV10": -0.94, "HSE06-D3(BJ)": -1.19, "rev-vdW-DF2": -0.77, "RPBE": 0.0, "ωB97M-V": -1.02}, {"member": "AsH₂C(CH₃)₃(g) → AsH₂* + C(CH₃)₃*", "r²SCAN+rVV10": -0.97, "HSE06-D3(BJ)": -1.29, "rev-vdW-DF2": -0.76, "RPBE": 0.25, "ωB97M-V": -1.09}, {"member": "AsH₃(g) → AsH₂* + H*", "note": "Its reaction energy is for the product in which AsH₂ goes to the Sb atom and H to the Ga atom, and its other values are for a path on which AsH₂ goes to the Ga atom and H to the Sb atom.", "r²SCAN+rVV10": -0.67, "HSE06-D3(BJ)": -0.85, "rev-vdW-DF2": -0.53, "RPBE": -0.04, "ωB97M-V": -0.7}, {"member": "Bi(CH₃)₃(g) → Bi(CH₃)₂* + CH₃*", "note": "Its own record lists a doubt.", "r²SCAN+rVV10": -1.52, "HSE06-D3(BJ)": -1.9, "rev-vdW-DF2": -1.29, "RPBE": -0.41}, {"member": "CBr₄(g) → CBr₃* + Br*", "r²SCAN+rVV10": -2.4, "HSE06-D3(BJ)": -2.72, "rev-vdW-DF2": -2.14, "RPBE": -1.02}, {"member": "CCl₄(g) → CCl₃* + Cl*", "r²SCAN+rVV10": -2.11, "HSE06-D3(BJ)": -2.31, "rev-vdW-DF2": -1.88, "RPBE": -0.95, "ωB97M-V": -2.22}, {"member": "Ga(CH₃)₃(g) → Ga(CH₃)₂* + CH₃*", "r²SCAN+rVV10": -1.23, "HSE06-D3(BJ)": -1.5, "rev-vdW-DF2": -0.99, "RPBE": -0.04, "ωB97M-V": -1.34}, {"member": "Ga(C₂H₅)₃(g) → Ga(C₂H₅)₂* + C₂H₅*", "note": "In its lowest product a fragment is also bonded to a further atom of the surface, and other members may have missed such a form.", "r²SCAN+rVV10": -1.58, "HSE06-D3(BJ)": -1.86, "rev-vdW-DF2": -1.33, "RPBE": -0.14, "ωB97M-V": -1.6}, {"member": "GaCl₃(g) → GaCl₂* + Cl*", "r²SCAN+rVV10": -1.69, "HSE06-D3(BJ)": -2.0, "rev-vdW-DF2": -1.58, "RPBE": -0.51, "ωB97M-V": -1.78}, {"member": "GeH₄(g) → GeH₃* + H*", "note": "Its reaction energy is for the product in which GeH₃ goes to the Sb atom and H to the Ga atom, and its other values are for a path on which GeH₃ goes to the Ga atom and H to the Sb atom.", "r²SCAN+rVV10": -0.64, "HSE06-D3(BJ)": -0.82, "rev-vdW-DF2": -0.48, "RPBE": 0.01, "ωB97M-V": -0.71}, {"member": "H₂O(g) → OH* + H*", "r²SCAN+rVV10": -0.32, "HSE06-D3(BJ)": -0.24, "rev-vdW-DF2": -0.16, "RPBE": 0.16, "ωB97M-V": -0.31}, {"member": "H₂S(g) → SH* + H*", "r²SCAN+rVV10": -0.77, "HSE06-D3(BJ)": -0.88, "rev-vdW-DF2": -0.61, "RPBE": -0.2, "ωB97M-V": -0.79}, {"member": "H₂Se(g) → SeH* + H*", "r²SCAN+rVV10": -0.96, "HSE06-D3(BJ)": -1.12, "rev-vdW-DF2": -0.79, "RPBE": -0.36, "ωB97M-V": -0.98}, {"member": "In(CH₃)₃(g) → In(CH₃)₂* + CH₃*", "r²SCAN+rVV10": -1.68, "HSE06-D3(BJ)": -1.95, "rev-vdW-DF2": -1.38, "RPBE": -0.36, "ωB97M-V": -1.77}, {"member": "NH₂N(CH₃)₂(g) → NH₂* + N(CH₃)₂*", "note": "Its own record lists a doubt.", "r²SCAN+rVV10": -1.51, "HSE06-D3(BJ)": -1.46, "rev-vdW-DF2": -1.26, "RPBE": -0.33}, {"member": "NH₃(g) → NH₂* + H*", "r²SCAN+rVV10": 0.0, "HSE06-D3(BJ)": 0.01, "rev-vdW-DF2": 0.15, "RPBE": 0.53, "ωB97M-V": -0.04}, {"member": "PH₂C(CH₃)₃(g) → PHC(CH₃)₃* + H*", "note": "Its reaction energy is for the product in which PHC(CH₃)₃ goes to the Sb atom and H to the Ga atom, and its other values are for a path on which PHC(CH₃)₃ goes to the Ga atom and H to the Sb atom.", "r²SCAN+rVV10": -0.7, "HSE06-D3(BJ)": -0.91, "rev-vdW-DF2": -0.54, "RPBE": 0.24, "ωB97M-V": -0.77}, {"member": "PH₃(g) → PH₂* + H*", "note": "Its reaction energy is for the product in which PH₂ goes to the Sb atom and H to the Ga atom, and its other values are for a path on which PH₂ goes to the Ga atom and H to the Sb atom.", "r²SCAN+rVV10": -0.42, "HSE06-D3(BJ)": -0.56, "rev-vdW-DF2": -0.29, "RPBE": 0.17, "ωB97M-V": -0.44}, {"member": "Sb(CH₃)₃(g) → Sb(CH₃)₂* + CH₃*", "note": "Its own record lists a doubt.", "r²SCAN+rVV10": -1.35, "HSE06-D3(BJ)": -1.72, "rev-vdW-DF2": -1.13, "RPBE": -0.26}, {"member": "SbH₃(g) → SbH₂* + H*", "note": "Its reaction energy is for the product in which SbH₂ goes to the Sb atom and H to the Ga atom, and its other values are for a path on which SbH₂ goes to the Ga atom and H to the Sb atom.", "r²SCAN+rVV10": -1.0, "HSE06-D3(BJ)": -1.24, "rev-vdW-DF2": -0.83, "RPBE": -0.28, "ωB97M-V": -1.04}, {"member": "SiH₄(g) → SiH₃* + H*", "note": "Its reaction energy is for the product in which SiH₃ goes to the Sb atom and H to the Ga atom, and its other values are for a path on which SiH₃ goes to the Ga atom and H to the Sb atom.", "r²SCAN+rVV10": -0.48, "HSE06-D3(BJ)": -0.67, "rev-vdW-DF2": -0.32, "RPBE": 0.13, "ωB97M-V": -0.55}, {"member": "Si₂H₆(g) → SiH₃* + SiH₃*", "r²SCAN+rVV10": -0.85, "HSE06-D3(BJ)": -1.17, "rev-vdW-DF2": -0.71, "RPBE": 0.0, "ωB97M-V": -0.99}, {"member": "Te(C₂H₅)₂(g) → TeC₂H₅* + C₂H₅*", "note": "Its reaction energy is for the product in which TeC₂H₅ goes to the Ga atom and C₂H₅ to the Sb atom, and its other values are for a path on which TeC₂H₅ goes to the Sb atom and C₂H₅ to the Ga atom.", "r²SCAN+rVV10": -1.49, "HSE06-D3(BJ)": -1.83, "rev-vdW-DF2": -1.28, "RPBE": -0.27}, {"member": "Zn(CH₃)₂(g) → ZnCH₃* + CH₃*", "r²SCAN+rVV10": -1.2, "HSE06-D3(BJ)": -1.43, "rev-vdW-DF2": -0.93, "RPBE": -0.24, "ωB97M-V": -1.29}, {"member": "Zn(C₂H₅)₂(g) → ZnC₂H₅* + C₂H₅*", "r²SCAN+rVV10": -1.43, "HSE06-D3(BJ)": -1.69, "rev-vdW-DF2": -1.17, "RPBE": -0.31, "ωB97M-V": -1.53}], "agreement": {"margin": 0.03, "all methods but RPBE": {"on_each_member's_sign": {"agree": 26, "disagree": 1}, "on_each_pair's_order": {"agree": 324, "disagree": 6, "too_close_to_tell": 21}}, "all methods": {"on_each_member's_sign": {"agree": 17, "disagree": 6, "too_close_to_tell": 4}, "on_each_pair's_order": {"agree": 265, "disagree": 53, "too_close_to_tell": 33}}, "HSE06-D3(BJ) against r²SCAN+rVV10": {"on_each_member's_sign": {"agree": 26, "disagree": 0, "too_close_to_tell": 1}, "on_each_pair's_order": {"agree": 326, "disagree": 5, "too_close_to_tell": 20}, "mean_difference": -0.221, "mean_absolute_difference_as_percent_of_the_mean_size": 20.7, "mean_absolute_difference_in_changes_between_members_as_percent_of_their_mean_size": 20.5}, "rev-vdW-DF2 against r²SCAN+rVV10": {"on_each_member's_sign": {"agree": 26, "disagree": 0, "too_close_to_tell": 1}, "on_each_pair's_order": {"agree": 338, "disagree": 0, "too_close_to_tell": 13}, "mean_difference": 0.198, "mean_absolute_difference_as_percent_of_the_mean_size": 17.8, "mean_absolute_difference_in_changes_between_members_as_percent_of_their_mean_size": 9.5}, "ωB97M-V against r²SCAN+rVV10": {"on_each_member's_sign": {"agree": 20, "disagree": 0, "too_close_to_tell": 1}, "on_each_pair's_order": {"agree": 198, "disagree": 0, "too_close_to_tell": 12}, "mean_difference": -0.0643, "mean_absolute_difference_as_percent_of_the_mean_size": 6.6, "mean_absolute_difference_in_changes_between_members_as_percent_of_their_mean_size": 8.0}, "RPBE against r²SCAN+rVV10": {"on_each_member's_sign": {"agree": 17, "disagree": 5, "too_close_to_tell": 5}, "on_each_pair's_order": {"agree": 276, "disagree": 41, "too_close_to_tell": 34}, "mean_difference": 0.951, "mean_absolute_difference_as_percent_of_the_mean_size": 85.4, "mean_absolute_difference_in_changes_between_members_as_percent_of_their_mean_size": 53.4}}}]}